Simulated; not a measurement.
{"formula": "In2AlN3", "space_group": "Cmc2_1", "property": "point defect", "of": {"defect": "Sn on In's site"}, "method": {"name": "HSE06 supercell at one k-point, with the atoms held where r²SCAN left them after a search in PBEsol, and corrected for its size", "program": "VASP 6.6.1, with our DFT code for the band gap and the permittivities, and pydefect 0.10.1 for the correction", "known_error": "Twenty donors' levels were 0.13 eV from measured ones on average, but the eight deeper than 0.1 eV were 0.3 off and the worst 1.2."}, "notes": ["Charges from +1 to −1 were calculated, in a supercell of 72 atoms whose images lie 10.2 Å apart. There, at one mean-value k-point, away from Γ, VASP relaxed ten defect structures with PBEsol, and then, with r²SCAN, the best at each charge that the defect held. A relaxation stops, often at its first step in the second functional, once it is predicted to gain under 4 meV more in the first or 8 meV in the second, and that gain is counted. One that runs out of steps may have up to 50 meV left. The size correction (after Kumagai and Oba) uses a static permittivity of 10.5 to 12.1 by axis.", "Only the nearest neighbours are listed, so longer bonds may be left out.", "A shallow level's depth isn't the hybrid's own, since the model takes its mass and permittivity from the study in r²SCAN.", "The remaining notes are on the crystal's structure and ground state.", "The gap in r²SCAN is typically 20 to 30% too narrow, by our tests."], "caution": "Some of these results are doubtful; see the notes after them.", "structure": {"cell": {"a": 10.206, "b": 5.874, "c": 5.442}, "sites": [["In", "8b", 0.1619, 0.1736, 0], ["Al", "4a", 0, 0.341, 0.4976], ["N", "4a", 0, 0.3681, 0.1487], ["N", "8b", 0.1512, 0.1817, 0.601]], "relaxed_in": "r²SCAN", "starting_structure": "a calculated one from the Alexandria database"}, "values": {"host_band_gap_eV": 2.06, "stable_charges": [1, 0], "transition_levels": [{"charges": "+1/0", "above_valence_band_eV": 2.04, "below_conduction_band_eV": 0.02, "kind": "shallow donor"}]}, "ground_state": {"method": "r²SCAN", "program": "our DFT code", "energy_above_hull_meV_per_atom": 12, "magnetic_order": "none"}, "notes_on_the_results": {"notes": ["VASP then ran HSE06 on two of the defect's structures and on the perfect cell, with the atoms held. Those are the states that were stable in r²SCAN or might become so, and the hybrid hasn't tested any other charge. The valence-band top is the perfect cell's highest level, moved by r²SCAN's step from its k-point to the true top, and the gap of 2.1 eV is HSE06's by our DFT code.", "As the Fermi level rises through the gap, the defect's charge goes from +1 to 0. (+1/0) is shallow: no deeper state of its electron was found, and a hydrogen-like model with a calculated band mass of 0.17 free-electron masses binds it by roughly 0.019 eV. No negative state was found to be stable in the gap.", "Counting from the valence-band top, the study from r²SCAN's energies, in the same gap, has (+1/0) shallow, about 0.019 eV from the conduction-band bottom by a hydrogen-like model.", "At a charge of +1, it has 4 N at 2.09 Å, where In had 4 N at 2.17 Å.", "In HSE06 some of the charge is in a band at a charge of 0, so that state is left out.", "At a charge of −1 the extra electrons spread widely from each of the search's usual starting structures that settled in PBEsol, whose conduction band lies too low. So four distorted starting structures were relaxed again at a k-point where that band lies 0.84 eV higher. None gave a settled structure with those electrons localised in the gap. A DX centre isn't ruled out.", "These further numbers aren't settled. A state at a charge of 0 isn't counted, since some of the charge is in a band. If it is counted, then by HSE06's own states, at +1 and 0, (+1/0) lies 0.67 eV inside the conduction band. The energy of so spread an electron depends on the cell. At its one k-point, the perfect crystal's lowest empty level lies 1.03 eV above the conduction-band bottom, and the electron gains up to 0.13 eV by exchange with itself."]}, "run_times": {"this_property": ["Our DFT code, r²SCAN single point (12 atoms, 72 k-points): 8 s on 4 vCPUs (Intel Xeon Platinum 8259CL).", "Our DFT code, HSE06 single point with band energies (12 atoms, 90 k-points, bands at 1 k-point): 50 s on 16 vCPUs (AMD EPYC).", "Our DFT code, r²SCAN single point with band energies (12 atoms, 150 k-points, bands at 4 k-points): 12 s on 4 vCPUs (AMD EPYC).", "Our DFT code, r²SCAN DFPT Γ-point phonons, permittivity and Born charges with their ground state (12 atoms, 144 k-points, 576-point k-mesh for the density and further k-points of its own for the field's response): 8.1 min on 4 vCPUs (Intel Xeon 6975P-C).", "pydefect, finite-size charge corrections, 10 runs: 2 to 3 s each on 4 vCPUs, summing to 21 s.", "Its runs, timed or not, include those on the perfect crystal, and the semilocal search for the defect's structures."]}}